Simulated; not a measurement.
{"material": "amorphous Ti₀.₆Er₀.₄O₁.₈ on GaN", "family": "amorphous insulators on GaN and silicon carbide", "design": {"channel": "GaN", "host": "Ti", "guest": "Er", "share": 0.4, "nitrogen": 0}, "what": "one cell of amorphous Ti₀.₆Er₀.₄O₁.₈", "formula": "Er14Ti21O63", "method": "Quenched from the melt with the learned potential PET-MAD, which also gave the vibrations, and relaxed with its cell in r²SCAN (our DFT code). The gap with vibrations is from one snapshot, so its difference from the gap at rest is noisy. A gap is at Γ. It passes over one filled level for every 20 anions, and up to as many empty ones that are spread over fewer than ten atoms. The optical permittivity is from r²SCAN in VASP.", "check_against_measurements": {"summary": "Barriers for holes were compared with 18 photoemission values from three groups, mostly of simple oxides on GaN. A change of insulator within one group's values was 0.63 eV off, against 1.03 eV for predicting no change, but among the metal oxides alone it was hardly better than predicting no change. Barriers for electrons failed the same check (1.6 eV off, no better than no change), and oxynitrides, the interface's own dipole and the other properties are unchecked.", "properties": {"barrier for holes": {"bar": "missed, with an error in a change of 0.63 eV, where 0.5 was allowed and predicting no change gives 1.03", "least_change_taken_as_resolved": "0.65 eV"}}, "failed": {"barrier for electrons": "an error in a change of 1.63 eV, against a bar of 0.50 and 1.60 for predicting no change"}}, "caveats": ["The learned potential treated Er as Y. DFT has Er with its 4f shell in the core, so the edges leave out any 4f levels.", "The hybrid's gaps of these glasses can miss those of real films by about 2 eV either way. Silica's is 9.9 eV against a measured 8.9 (Afanas'ev and Stesmans, 2000), and MgO's barriers on GaN are 2.3 eV for holes and 0.1 for electrons, against a measured 1.2 and 2.8 (Supardan and colleagues, 2019)."], "caution": "Some of these results are doubtful; see the notes after them.", "quench_ps": 14.1, "partly_crystallised": false, "density_g_cm3": 5.669, "optical_permittivity_zz": 4.293, "gap_ev": {"r2scan": 3.525, "hse06": 4.828, "dielectric_dependent_pbe0": 5.431, "dielectric_dependent_pbe0_with_vibrations": 5.287}, "cations": {"Er": {"anions_around": 7.214, "median_bond_angstrom": 2.301}, "Ti": {"anions_around": 5.238, "median_bond_angstrom": 1.893}}, "largest_force_left_ev_angstrom": 0.04, "structure_from_learned_potential": {"lattice_angstrom": [[10.925, 0.0, 0.0], [0.0, 10.925, 0.0], [0.0, 0.0, 10.925]], "sites_fractional": [["O", 0.8955, 0.1462, 0.2829], ["Ti", 0.0418, 0.8002, 0.0298], ["O", 0.0069, 0.3122, 0.1663], ["O", 0.1206, 0.3336, 0.3739], ["Ti", 0.7357, 0.4784, 0.2216], ["Ti", 0.9283, 0.3744, 0.7982], ["O", 0.4264, 0.8141, 0.7393], ["Ti", 0.1769, 0.4871, 0.4584], ["O", 0.4451, 0.4248, 0.2428], ["O", 0.3655, 0.8231, 0.9896], ["Er", 0.8343, 0.2197, 0.0869], ["O", 0.986, 0.2271, 0.7488], ["O", 0.2536, 0.8469, 0.4573], ["O", 0.5217, 0.6007, 0.0286], ["O", 0.8777, 0.3728, 0.9552], ["Er", 0.2943, 0.0125, 0.0693], ["Er", 0.0165, 0.5005, 0.049], ["Ti", 0.171, 0.266, 0.1646], ["O", 0.3704, 0.6458, 0.1979], ["Ti", 0.4504, 0.3772, 0.579], ["O", 0.9119, 0.9895, 0.7785], ["O", 0.7241, 0.3442, 0.7599], ["Ti", 0.2803, 0.81, 0.8342], ["Er", 0.5778, 0.0753, 0.5039], ["O", 0.097, 0.9045, 0.156], ["O", 0.9541, 0.0835, 0.9926], ["O", 0.0791, 0.4503, 0.8539], ["O", 0.8369, 0.5716, 0.1328], ["O", 0.7367, 0.1312, 0.8943], ["Ti", 0.6643, 0.1891, 0.7564], ["O", 0.137, 0.0343, 0.41], ["O", 0.6087, 0.8211, 0.119], ["Er", 0.3457, 0.7094, 0.5776], ["O", 0.2131, 0.4298, 0.1291], ["O", 0.5813, 0.0322, 0.317], ["O", 0.3085, 0.0313, 0.854], ["O", 0.9803, 0.7563, 0.5863], ["O", 0.1878, 0.5387, 0.6189], ["O", 0.2643, 0.1394, 0.2407], ["Ti", 0.2945, 0.0078, 0.3594], ["Ti", 0.5946, 0.8545, 0.7199], ["Er", 0.2011, 0.7496, 0.2736], ["Er", 0.05, 0.6439, 0.7438], ["O", 0.2972, 0.5903, 0.4063], ["O", 0.4531, 0.475, 0.7117], ["O", 0.5453, 0.4756, 0.4814], ["Ti", 0.4089, 0.1355, 0.7739], ["O", 0.2485, 0.6487, 0.8426], ["Ti", 0.5962, 0.9936, 0.1592], ["Ti", 0.6634, 0.7541, 0.4647], ["O", 0.6096, 0.7036, 0.6403], ["O", 0.9278, 0.9766, 0.5046], ["O", 0.6967, 0.86, 0.8527], ["O", 0.5368, 0.0318, 0.715], ["O", 0.1883, 0.8066, 0.6771], ["O", 0.0411, 0.5743, 0.4013], ["O", 0.4837, 0.0632, 0.0696], ["Ti", 0.9275, 0.6979, 0.4413], ["Er", 0.7066, 0.5285, 0.6589], ["O", 0.8798, 0.8568, 0.0476], ["O", 0.6802, 0.3681, 0.1102], ["O", 0.794, 0.8044, 0.3598], ["Er", 0.5955, 0.4196, 0.9272], ["O", 0.2862, 0.244, 0.719], ["O", 0.4979, 0.7228, 0.4264], ["O", 0.751, 0.1278, 0.6207], ["O", 0.1077, 0.6689, 0.1145], ["Er", 0.9158, 0.9487, 0.2644], ["Ti", 0.3721, 0.4884, 0.1142], ["O", 0.6538, 0.8983, 0.5554], ["O", 0.134, 0.8805, 0.9108], ["O", 0.369, 0.0852, 0.4852], ["O", 0.5361, 0.242, 0.6132], ["O", 0.106, 0.0379, 0.6427], ["Ti", 0.0961, 0.898, 0.5364], ["O", 0.6953, 0.5722, 0.852], ["Ti", 0.4665, 0.7412, 0.0922], ["O", 0.9064, 0.5036, 0.69], ["Ti", 0.9506, 0.283, 0.3565], ["O", 0.9697, 0.2225, 0.5133], ["O", 0.9591, 0.6719, 0.924], ["O", 0.3059, 0.3619, 0.5015], ["O", 0.0322, 0.8145, 0.3695], ["O", 0.1838, 0.1908, 0.0198], ["Ti", 0.832, 0.9905, 0.9241], ["Er", 0.7524, 0.7022, 0.9862], ["Ti", 0.9176, 0.0887, 0.6194], ["Er", 0.2752, 0.4386, 0.8079], ["O", 0.75, 0.0369, 0.1161], ["Er", 0.0972, 0.0872, 0.8481], ["O", 0.6249, 0.594, 0.2765], ["O", 0.7766, 0.626, 0.4942], ["O", 0.3442, 0.8972, 0.2344], ["O", 0.5162, 0.2319, 0.8537], ["Er", 0.1837, 0.1968, 0.5312], ["O", 0.8234, 0.3913, 0.3352], ["Ti", 0.4797, 0.5617, 0.3485], ["O", 0.3935, 0.4137, 0.9665]]}, "structure_after_r2scan": {"lattice_angstrom": [[10.707, 0.192, -0.309], [0.192, 10.942, 0.038], [-0.309, 0.038, 10.9]], "sites_fractional": [["O", 0.9077, 0.1571, 0.276], ["Ti", 0.0446, 0.8012, 0.032], ["O", 0.0035, 0.3211, 0.1615], ["O", 0.1223, 0.3342, 0.3767], ["Ti", 0.7249, 0.4822, 0.2035], ["Ti", 0.9265, 0.3784, 0.7941], ["O", 0.4111, 0.8345, 0.7492], ["Ti", 0.1737, 0.4874, 0.4648], ["O", 0.4617, 0.4232, 0.2483], ["O", 0.3664, 0.8167, 0.0026], ["Er", 0.8363, 0.2189, 0.0777], ["O", 0.9811, 0.2285, 0.7462], ["O", 0.263, 0.8489, 0.4701], ["O", 0.5206, 0.5909, 0.0276], ["O", 0.8793, 0.3728, 0.9484], ["Er", 0.2954, 0.0072, 0.0797], ["Er", 0.0169, 0.5019, 0.0456], ["Ti", 0.1694, 0.2634, 0.1623], ["O", 0.3684, 0.638, 0.1989], ["Ti", 0.4587, 0.3847, 0.5768], ["O", 0.919, 0.991, 0.7699], ["O", 0.7188, 0.354, 0.7486], ["Ti", 0.2774, 0.8009, 0.8423], ["Er", 0.5766, 0.0682, 0.5074], ["O", 0.1029, 0.9029, 0.1619], ["O", 0.958, 0.0833, 0.9881], ["O", 0.0805, 0.451, 0.8556], ["O", 0.8334, 0.5686, 0.1229], ["O", 0.736, 0.1331, 0.8919], ["Ti", 0.6638, 0.2, 0.7473], ["O", 0.1282, 0.031, 0.4058], ["O", 0.621, 0.814, 0.105], ["Er", 0.3615, 0.7086, 0.5886], ["O", 0.2154, 0.425, 0.1307], ["O", 0.6025, 0.9592, 0.3411], ["O", 0.3133, 0.0354, 0.8747], ["O", 0.9743, 0.7604, 0.5876], ["O", 0.1811, 0.5288, 0.6271], ["O", 0.2596, 0.1333, 0.2429], ["Ti", 0.2887, 0.9996, 0.3646], ["Ti", 0.5845, 0.8541, 0.7215], ["Er", 0.2084, 0.7476, 0.2801], ["Er", 0.0487, 0.6411, 0.7433], ["O", 0.2946, 0.5919, 0.4173], ["O", 0.4535, 0.4699, 0.7187], ["O", 0.5521, 0.4892, 0.4898], ["Ti", 0.4046, 0.1288, 0.7828], ["O", 0.2525, 0.6394, 0.8482], ["Ti", 0.614, 0.9748, 0.1705], ["Ti", 0.6589, 0.794, 0.4245], ["O", 0.5639, 0.702, 0.6592], ["O", 0.9233, 0.9807, 0.4939], ["O", 0.7028, 0.8613, 0.8466], ["O", 0.5313, 0.0358, 0.7076], ["O", 0.1844, 0.7946, 0.6788], ["O", 0.0241, 0.5648, 0.4088], ["O", 0.4864, 0.0562, 0.1006], ["Ti", 0.9197, 0.701, 0.4404], ["Er", 0.699, 0.5491, 0.6541], ["O", 0.8822, 0.861, 0.036], ["O", 0.679, 0.3667, 0.0919], ["O", 0.8074, 0.8092, 0.335], ["Er", 0.5889, 0.4289, 0.9105], ["O", 0.271, 0.2312, 0.724], ["O", 0.4949, 0.729, 0.4204], ["O", 0.7487, 0.127, 0.6168], ["O", 0.1035, 0.6672, 0.1254], ["Er", 0.9367, 0.959, 0.2767], ["Ti", 0.3757, 0.4794, 0.1147], ["O", 0.6516, 0.8896, 0.5644], ["O", 0.1356, 0.8818, 0.9142], ["O", 0.3701, 0.0861, 0.4826], ["O", 0.5421, 0.2438, 0.5975], ["O", 0.1091, 0.0366, 0.6417], ["Ti", 0.0981, 0.8892, 0.5412], ["O", 0.6933, 0.5785, 0.8482], ["Ti", 0.476, 0.7283, 0.1002], ["O", 0.8999, 0.5131, 0.6872], ["Ti", 0.9506, 0.2942, 0.351], ["O", 0.9705, 0.2257, 0.5088], ["O", 0.9623, 0.6719, 0.9217], ["O", 0.3056, 0.3576, 0.5134], ["O", 0.0435, 0.8065, 0.38], ["O", 0.1816, 0.1889, 0.0191], ["Ti", 0.8386, 0.9915, 0.9085], ["Er", 0.7609, 0.7055, 0.9778], ["Ti", 0.9203, 0.0927, 0.6099], ["Er", 0.2721, 0.428, 0.8019], ["O", 0.7579, 0.0409, 0.1393], ["Er", 0.1004, 0.089, 0.8464], ["O", 0.6206, 0.6094, 0.2662], ["O", 0.7581, 0.6637, 0.4972], ["O", 0.3442, 0.8908, 0.2452], ["O", 0.516, 0.2384, 0.8418], ["Er", 0.1851, 0.1924, 0.5293], ["O", 0.8115, 0.3991, 0.3267], ["Ti", 0.4835, 0.5716, 0.3481], ["O", 0.3924, 0.4069, 0.9667]]}, "notes_on_the_results": {"known_limit": "Against 12 measured cases on GaN and SiC, ten of this method's conduction edges were within about 0.8 eV, as often high as low. MgO's was about 3 eV too low, and that of an oxide of Al and Ti 1.5 eV too high. So a change in the barrier for electrons between insulators was no better than predicting none. Where our DFT code holds a lanthanide's 4f shell in the core, it uses pslibrary's PAW files with an added f projector. That projector was set by agreement with VASP, so a repeat in VASP isn't wholly independent. "}, "run_times": ["r²SCAN and HSE06 on the channel's crystal in our DFT code (4 atoms): 11 s on 16 vCPUs (Intel Xeon).", "melt, quench and vibrations of the glass with PET-MAD, 6 runs (98 atoms): 1,805 to 2,262 s each on 4 vCPUs (AMD EPYC).", "r²SCAN relaxation of the glass in our DFT code, 6 runs (98 atoms): 134 to 390 s each on 16 vCPUs (AMD EPYC).", "levels of the glass in our DFT code, once with HSE06 and twice with dielectric-dependent PBE0, 6 runs (98 atoms): 237 to 1,114 s each on 16 vCPUs (AMD EPYC, Intel Xeon).", "melt and quench of the insulator on the channel with PET-MAD, 10 runs (289 atoms): 1,018 to 2,048 s each on 16 vCPUs (AMD EPYC).", "r²SCAN relaxation of the stack in our DFT code, 10 runs (379 atoms): 440 to 1,015 s each on 16 vCPUs (AMD EPYC, Intel Xeon)."]}